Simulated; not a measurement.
{"series": "Responses to fields and strains: Fluorite oxides with 2 Al on cation sites, 2 Y on cation sites and 2 anion vacancies, in a cell of 32 formula units, stress-free", "what_changes": "the host", "about": "These values are gathered from the members' own records, and the series may have further members that aren't given here. A pair of members is compared in the methods that have both. The methods disagree on it if two put it in opposite orders, each by more than any stated margin, and it's otherwise too close to tell if one is within that margin. Signs are counted likewise. A percentage is null where the mean size is within the margin. Agreement between methods doesn't show that they're right.", "quantities": [{"quantity": "the polar phase's mean static permittivity", "methods_and_checks": ["DFT, for one domain at 0 K, from structures that the learned potential PET-MAD proposed. Each functional has its own relaxations. Against measurements, the static permittivity of stress-free cells in r²SCAN+rVV10 had errors of −31 to +145% (8 values) in HfO2 and its alloys and −11 to +27% (6 values) in ZrO2 and its alloys."], "members": [{"member": "Hf0.5Zr0.5O2", "r²SCAN+rVV10": 26.2, "r²SCAN": 26.6, "PBEsol": 26.6, "LDA": 27.4, "HSE06": 28.4}, {"member": "HfO2", "note": "In every method the polar cell lies 39 to 41% of the way from the pure phase to the tetragonal phase, so its piezoelectric constants can be far from an undistorted one's. In r²SCAN and HSE06 the polar cell would deform if it were wholly free, so its permittivity is only that of a held cell.", "r²SCAN+rVV10": 26.6, "PBEsol": 28.3, "HSE06": 25.8}, {"member": "ZrO2", "note": "Its own record lists a doubt. Of two searches for the stress-free polar phase, before any neutral vacancy was added, the less distorted cell was kept, which lay 13% of the way to another phase or variant. The other, at 38%, was 8 meV per formula unit lower in r²SCAN+rVV10.", "r²SCAN+rVV10": 25.1, "r²SCAN": 26.0, "PBEsol": 26.3, "LDA": 24.9, "HSE06": 25.2}]}, {"quantity": "the polar phase's e33, in C/m²", "methods_and_checks": ["DFT, for one domain at 0 K, from structures that the learned potential PET-MAD proposed. Each functional has its own relaxations. Signs are for an axis along the polarisation, as counted from the fluorite structure. This quantity wasn't checked against measurements in HfO2 or ZrO2."], "members": [{"member": "Hf0.5Zr0.5O2", "r²SCAN": -1.53, "PBEsol": -1.81, "LDA": -2.27, "HSE06": -1.56}, {"member": "HfO2", "note": "In every method the polar cell lies 39 to 41% of the way from the pure phase to the tetragonal phase, so its piezoelectric constants can be far from an undistorted one's. In r²SCAN and HSE06 the polar cell would deform if it were wholly free.", "PBEsol": -0.89}, {"member": "ZrO2", "note": "Its own record lists a doubt. Of two searches for the stress-free polar phase, before any neutral vacancy was added, the less distorted cell was kept, which lay 13% of the way to another phase or variant. The other, at 38%, was 8 meV per formula unit lower in r²SCAN+rVV10.", "r²SCAN": -1.79, "PBEsol": -1.89, "LDA": -2.19, "HSE06": -1.72}]}, {"quantity": "the polar phase's d33 with its plane clamped, in pm/V", "methods_and_checks": ["DFT, for one domain at 0 K, from structures that the learned potential PET-MAD proposed. Each functional has its own relaxations. Signs are for an axis along the polarisation, as counted from the fluorite structure. This quantity wasn't checked against measurements in HfO2 or ZrO2."], "members": [{"member": "Hf0.5Zr0.5O2", "note": "Its own record lists a doubt. The polar phase's softest strain has a modulus of 41 GPa in r²SCAN+rVV10, 47 GPa in r²SCAN, 42 GPa in PBEsol, 15 GPa in LDA and 40 GPa in HSE06, so the constants d that involve it are uncertain.", "r²SCAN": -4.32, "PBEsol": -5.82, "LDA": -8.63, "HSE06": -4.73}, {"member": "HfO2", "note": "In every method the polar cell lies 39 to 41% of the way from the pure phase to the tetragonal phase, so its piezoelectric constants can be far from an undistorted one's. In r²SCAN and HSE06 the polar cell would deform if it were wholly free. The polar phase's softest strain has a modulus of 12 GPa in r²SCAN+rVV10 and 1 GPa in PBEsol, so the constants d that involve it are uncertain.", "PBEsol": -13.05}, {"member": "ZrO2", "note": "Its own record lists a doubt. Of two searches for the stress-free polar phase, before any neutral vacancy was added, the less distorted cell was kept, which lay 13% of the way to another phase or variant. The other, at 38%, was 8 meV per formula unit lower in r²SCAN+rVV10.", "r²SCAN": -5.29, "PBEsol": -5.87, "LDA": -6.72, "HSE06": -4.91}]}, {"quantity": "the tetragonal phase's mean static permittivity", "methods_and_checks": ["DFT, for one domain at 0 K, from structures that the learned potential PET-MAD proposed. Each functional has its own relaxations. Against measurements, the static permittivity of stress-free cells in r²SCAN+rVV10 had errors of −31 to +145% (8 values) in HfO2 and its alloys and −11 to +27% (6 values) in ZrO2 and its alloys."], "members": [{"member": "Hf0.5Zr0.5O2", "note": "In every method the tetragonal cell has distorted with the cell's own period, and only 43% of the Hf and Zr that could have eight bonds keep them. That can halve its permittivity.", "r²SCAN": 27.6, "PBEsol": 28.4, "LDA": 26.7, "HSE06": 26.9}, {"member": "HfO2", "note": "In every method the tetragonal cell has distorted with the cell's own period, and only 29 to 43% of the Hf and Zr that could have eight bonds keep them. That can halve its permittivity.", "r²SCAN+rVV10": 26.1, "PBEsol": 27.7, "LDA": 27.2, "HSE06": 25.8}, {"member": "ZrO2", "note": "In r²SCAN and HSE06 the tetragonal cell has distorted with the cell's own period, and only 71% of the Hf and Zr that could have eight bonds keep them. That can halve its permittivity. The other methods are in a less distorted form.", "r²SCAN+rVV10": 32.5, "r²SCAN": 33.8, "PBEsol": 36.6, "LDA": 31.9, "HSE06": 32.8}]}, {"quantity": "the monoclinic phase's mean static permittivity", "methods_and_checks": ["DFT, for one domain at 0 K, from structures that the learned potential PET-MAD proposed. Each functional has its own relaxations. Against measurements, the static permittivity of stress-free cells in r²SCAN+rVV10 had errors of −31 to +145% (8 values) in HfO2 and its alloys and −11 to +27% (6 values) in ZrO2 and its alloys."], "members": [{"member": "Hf0.5Zr0.5O2", "r²SCAN+rVV10": 18.0, "r²SCAN": 18.3, "PBEsol": 18.8, "LDA": 18.0, "HSE06": 17.7}, {"member": "HfO2", "r²SCAN+rVV10": 16.9, "r²SCAN": 17.2, "PBEsol": 17.8, "LDA": 17.0, "HSE06": 16.7}, {"member": "ZrO2", "r²SCAN+rVV10": 19.0, "r²SCAN": 19.4, "PBEsol": 19.9, "LDA": 18.8, "HSE06": 18.8}], "agreement": {"margin": 0.2, "all methods": {"on_each_member's_sign": {"agree": 3, "disagree": 0}, "on_each_pair's_order": {"agree": 3, "disagree": 0}}, "r²SCAN against r²SCAN+rVV10": {"on_each_member's_sign": {"agree": 3, "disagree": 0}, "on_each_pair's_order": {"agree": 3, "disagree": 0}, "mean_difference": 0.333, "mean_absolute_difference_as_percent_of_the_mean_size": 1.9, "mean_absolute_difference_in_changes_between_members_as_percent_of_their_mean_size": 4.8}, "PBEsol against r²SCAN+rVV10": {"on_each_member's_sign": {"agree": 3, "disagree": 0}, "on_each_pair's_order": {"agree": 3, "disagree": 0}, "mean_difference": 0.867, "mean_absolute_difference_as_percent_of_the_mean_size": 4.8, "mean_absolute_difference_in_changes_between_members_as_percent_of_their_mean_size": 4.8}, "LDA against r²SCAN+rVV10": {"on_each_member's_sign": {"agree": 3, "disagree": 0}, "on_each_pair's_order": {"agree": 3, "disagree": 0}, "mean_difference": -0.0333, "mean_absolute_difference_as_percent_of_the_mean_size": 0.6, "mean_absolute_difference_in_changes_between_members_as_percent_of_their_mean_size": 14.3}, "HSE06 against r²SCAN+rVV10": {"on_each_member's_sign": {"agree": 3, "disagree": 0}, "on_each_pair's_order": {"agree": 3, "disagree": 0}, "mean_difference": -0.233, "mean_absolute_difference_as_percent_of_the_mean_size": 1.3, "mean_absolute_difference_in_changes_between_members_as_percent_of_their_mean_size": 4.8}}}]}